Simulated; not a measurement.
{"formula": "Tm2CdS4", "space_group": "Fd-3m", "property": "relaxed structure and formation energy", "method": {"name": "r²SCAN", "program": "our DFT code", "known_error": "On compounds of trivalent lanthanides with 4f in the core in our tests, it missed measured volumes by 1.5% and five formation enthalpies by 0.1 eV per atom on average."}, "notes": ["A learned potential took the relaxation's first steps, and DFT finished it. No distortion of lower symmetry was looked for, except any that an order of spins or orbitals brings, so the crystal may be unstable against one.", "The hull is built from a list of measured and predicted phases of these elements, in the same method. Most of those were relaxed by a learned potential and then loosely by DFT, which in a few left the potential's cell as it was.", "Tm is calculated as trivalent, with its 4f electrons held in the core, so their moment and levels are left out. Its PAW file is pslibrary's, regenerated with an added f projector that was set by agreement with VASP.", "The gap in r²SCAN is typically 20 to 30% too narrow, by our tests."], "caution": "Some of these results are doubtful; see the notes after them.", "structure": {"origin_choice": 2, "cell": {"a": 11.11}, "sites": [["Tm", "16c", 0, 0, 0], ["Cd", "8b", 0.375, 0.375, 0.375], ["S", "32e", 0.2421, 0.2421, 0.2421]], "relaxed_in": "r²SCAN", "before_relaxation": {"source": "a calculated one from the Materials Project", "space_group": "Fd-3m", "origin_choice": 2, "cell": {"a": 11.115}, "sites": [["Tm", "16c", 0, 0, 0], ["Cd", "8b", 0.375, 0.375, 0.375], ["S", "32e", 0.242, 0.242, 0.242]]}}, "values": {"formation_energy_eV_per_atom": -1.962, "energy_above_hull_meV_per_atom": 0, "band_gap_eV": 1.61, "gap_is_direct": true, "least_direct_gap_eV": 1.61, "density_g_per_cm3": 5.6, "volume_Å3_per_atom": 24.49, "magnetic_order_without_4f_moments": "none", "dimensions_of_bonding": 3, "is_polar": false, "nearest_neighbours_Å": {"Cd–S": 2.56, "Tm–S": 2.69}, "neighbours": {"Tm": "6 S at 2.69 Å [TmS₆ octahedron, angles 86 to 94°]", "Cd": "4 S at 2.56 Å [CdS₄ tetrahedron]", "S": "1 Cd at 2.56 Å and 3 Tm at 2.69 Å"}, "shortest_distances_of_other_pairs_Å": {"Tm–Tm": 3.93}, "lowest_mixture_of_other_formulas": [{"formula": "Tm2S3", "space_group": "Ia-3", "share_of_atoms": 0.714, "formation_energy_eV_per_atom": -2.397, "structure_is_from": "the Materials Project"}, {"formula": "CdS", "space_group": "P6_3mc", "share_of_atoms": 0.286, "formation_energy_eV_per_atom": -0.81, "structure_is_from": "the Materials Project"}], "energy_above_that_mixture_meV_per_atom": -19}, "measured": ["Measured: band gap 2.4 eV (spinel).", "Measured: density 5.63 g/cm³ (spinel).", "Measured: density 5.64 g/cm³ (spinel, X-ray density).", "Measured: optical gap 2.4 eV (spinel, approximate, optical absorption)."], "notes_on_the_results": {"notes": ["The formation energy is relative to hcp Tm (with weak ferromagnetic 5d moments in r²SCAN; another order or stacking of that metal may lie slightly lower), hcp Cd and orthorhombic S₈.", "Learned potentials relaxed some other structures of this formula and put them higher, and DFT didn't calculate them, so one may still be lower. The nearest is in space group Pnma, and is estimated to lie about 40 meV per atom higher.", "The relaxed crystal is itself among the listed phases, one from the Materials Project, and the Materials Project or the COD lists a sample in its space group.", "Formation energies here have false steps from one lanthanide to the next. The energy above the hull mostly cancels these steps. These calculations overstate the lanthanides' contraction. In our r²SCAN tests against measured cells, insulators' volumes were typically 2% too large with Pr or Nd and 1 to 2% too small with Dy to Tm, against 0.5% too large with Y, La or Lu.", "No moments survive from a start with parallel spins.", "The band gap is direct, at Γ."]}, "run_times": {"relaxation_and_ground_state": ["The learned potential PET-OMat, first guess at the structure, which DFT may not use (14 atoms): 7 s on 4 vCPUs (AMD EPYC).", "Our DFT code, r²SCAN single point, 2 runs (14 atoms): 10 s (5×5×5 k-mesh) and 17 s (3×3×3 k-mesh, spin-polarised) on 4 vCPUs (AMD EPYC).", "Our DFT code, r²SCAN relaxation (14 atoms, 3×3×3 k-mesh, 4 steps): 44 s on 4 vCPUs (Intel Xeon).", "Our DFT code, r²SCAN single point with band energies, 2 runs (14 atoms, 3×3×3 k-mesh): 5 s (bands at 2 k-points) and 23 s (bands at 20 k-points) on 4 vCPUs.", "Together these used 7.1 vCPU-minutes."]}}